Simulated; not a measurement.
{"property": "hyperfine couplings of a paramagnetic defect, as ESR and ENDOR would see them", "host": "monoclinic ZrO₂", "formula": "ZrO2", "defect": "Ga on a site of Zr next to Ga on a site of Zr", "symbol": "Ga_Zr–Ga_Zr", "charge": -1, "spin_S": "1/2", "method": "Every coupling is calculated by DFT, and not measured, in the plane-wave PAW program VASP 6.6.1 (a patched build), with the tensors as in Szász, Hornos, Marsman and Gali (Phys. Rev. B 88, 075202). Each is under its method's name: the screened hybrid HSE06; DD-PBE0, an unscreened hybrid with a share of 1/ε∞ = 0.206 of exact exchange (with ε∞ from r²SCAN in our DFT code); the meta-GGA r²SCAN; or the GGA PBEsol. With less exact exchange a trapped carrier tends to spread further. The cell has 144 sites, on r²SCAN's lattice from our DFT code, with the Γ point alone, a cutoff of 405 eV and the PAW files Ga_d_GW, O and Zr_sv_GW. The starting structure and the spin came from an earlier search over sites, shapes and spins, in r²SCAN and HSE06 in our DFT code. HSE06 relaxed it at that spin, aiming at forces under 0.05 eV/Å. Each method was then made self-consistent at that one structure and spin, from HSE06's orbitals. The contact term includes VASP's perturbative term for the core's polarisation at O, which VASP finds with a GGA's potential in every method. It leaves out the frozen core's polarisation at Ga and Zr. The calculation is scalar-relativistic, with no spin–orbit coupling, and so has no g shift and no orbital term. It has no vibrations either. Nuclear spins, moments and abundances are from EasySpin's table, after Stone (IAEA INDC(NDS)-0658 and 0650).", "lab_check": "For nuclei other than transition-metal guests' own, the method passed its check against 73 measured couplings of 45 centres: HSE06's median error in a coupling's size was 7%, with 65 within 30%. DD-PBE0's was 7%, r²SCAN's 10% and PBEsol's 19%. HSE06's median error in 16 measured quadrupole couplings' sizes was 8%, and 58 of 71 centres had the point group of their source's model. Signs weren't checked, and many of the measured values were read from abstracts or from others' tables. Another 8 measured centres have no finished calculation.", "known_error": "In tests in HSE06 on a few centres, the largest coupling of the atom with the most spin changed by up to 7% in a cell twice as large (5 centres, in SiC, AlN, Si₃N₄ and HfO₂), by up to 3% with a higher cutoff and finer grids (9 centres), and by under 1% when relaxed further (10). In the first two of those tests, weaker couplings changed by up to 11% and 6%. All of those were at the Γ point. For five more centres in smaller cells of InGaZnO₄, In₂O₃ and ZnO, three of them at a mean-value point, the higher cutoff and finer grids changed none by over 4%. In narrower gaps the spin reaches further, and the errors are larger: for Se⁺ in Si, in PBEsol, 512 sites on a mesh changed the nearest Si's coupling by about 20%, and a weaker one by over a factor of two. Each PAW file was tested on a few small radicals or free ions, against all-electron X2C in PySCF in the same functional, with the coupling's operator by our own code. Each isotope below has VASP's error in a for the worst test with s-like spin, and for the worst with pure p or d spin, whose a comes from polarisation alone, where there was such a test. Those errors are percentages of the all-electron HSE06 value, and a positive one lies on the side away from zero. With p or d spin, much of r²SCAN's and PBEsol's difference from HSE06 in a is this error in the core's treatment, so b and the atoms' spins compare the functionals more fairly. The field gradients weren't tested in that way. Quadrupole couplings of B, Zn, Ga, Ge and In may be somewhat off. Searching 61 defects again, with three times the random moves, found a lower state at 7 of their 183 stable charges (4%).", "definitions": "Couplings are for H = S·A·I, with the state's whole spin S, and include the sign of the isotope's magnetic moment. The isotropic part a is the contact term. The axial part b is half of the dipolar principal value of largest size, so an axial tensor has a + 2b along its axis and a − b across it. At g = 2, 28.0 MHz splits a line by 1 mT. Vzz is the electric field gradient's principal value of largest size, and η is |Vxx − Vyy|/|Vzz|. In the methods other than HSE06, b and Vzz are from the principal values whose axes lie nearest to HSE06's. An atom's spin is the net spin, in electrons, of all the space that is nearer to it than to any other atom, so a vacancy's is shared among its neighbours. The parts by angular momentum are those within its PAW sphere, which misses much of a diffuse orbital and can take in some of a neighbour's. Places are in Å from the defect's middle. They and the axes are in the Cartesian frame of the primitive cell below. A small v is a vacancy.", "notes": ["In the search this charge was never the lowest, at any Fermi level in the gap, so it would be seen only out of equilibrium, as after light or irradiation.", "A small a of Zr is rough, and wasn't used in finding the point group. The couplings were calculated with VASP's fine grid doubled. "], "structure_in_HSE06": {"in_words": "One Ga lies on a 7-fold site of Zr, with 5 O at 1.91 to 2.41 Å. One Ga lies 0.31 Å from a 7-fold site of Zr, with 6 O at 1.93 to 2.07 Å. Those two atoms are 3.94 Å apart.", "atoms_as_element_x_y_z_spin": ["Ga -0.24 1.22 1.53 -0.01", "Ga 0.24 -1.22 -1.53 -0.01", "O -1.32 -0.25 2.10 0.00", "O -1.76 2.21 0.94 0.02", "O 1.20 0.37 0.60 0.11", "O -1.43 -2.19 -1.69 0.01", "O 0.50 2.57 2.70 0.00", "O -0.85 0.29 -0.83 0.82", "O 0.96 -2.30 0.00 0.00", "O 1.36 -2.60 -2.57 0.00", "O 1.76 0.02 -2.19 0.00", "O -0.50 -0.39 -3.27 0.04", "O 1.04 0.01 3.17 0.00", "O 1.02 2.91 0.03 0.00"]}, "spin_on_all_atoms_by_element": {"HSE06": {"Ga": -0.01, "O": 1.02, "Zr": -0.01}, "DD-PBE0": {"Ga": -0.01, "O": 1.02, "Zr": -0.01}, "r²SCAN": {"Ga": -0.01, "O": 1.03, "Zr": -0.01}, "PBEsol": {"Ga": -0.01, "O": 1.02, "Zr": -0.01}}, "isotopes": {"⁶⁹Ga": {"I": "3/2", "γ/2π_MHz/T": 10.248, "Q_barn": 0.171, "natural_abundance_percent": 60.108, "tests_on_radicals": {"with s-like spin": {"all_electron_a_in_HSE06_MHz": 1783, "VASP's_error_percent": {"HSE06": -1, "r²SCAN": -3, "PBEsol": 0}}, "with pure p spin": {"all_electron_a_in_HSE06_MHz": -310, "VASP's_error_percent": {"HSE06": 22, "r²SCAN": 31, "PBEsol": 5}}, "VASP's_error_in_b_in_HSE06_percent": -2}}, "¹⁷O": {"I": "5/2", "γ/2π_MHz/T": -5.774, "Q_barn": -0.0256, "natural_abundance_percent": 0.038, "tests_on_radicals": {"with s-like spin": {"all_electron_a_in_HSE06_MHz": -275, "VASP's_error_percent": {"HSE06": 3, "r²SCAN": 15, "PBEsol": 6}}, "with pure p spin": {"all_electron_a_in_HSE06_MHz": -58.8, "VASP's_error_percent": {"HSE06": 5, "r²SCAN": 69, "PBEsol": 19}}, "VASP's_error_in_b_in_HSE06_percent": 2}}, "⁹¹Zr": {"I": "5/2", "γ/2π_MHz/T": -3.975, "Q_barn": -0.176, "natural_abundance_percent": 11.22, "tests_on_radicals": {"with pure d spin": {"all_electron_a_in_HSE06_MHz": 241, "VASP's_error_percent": {"HSE06": 16, "r²SCAN": 58}}, "with s-like spin": {"all_electron_a_in_HSE06_MHz": -255, "VASP's_error_percent": {"HSE06": -12, "r²SCAN": -9, "PBEsol": -10}}, "VASP's_error_in_b_in_HSE06_percent": 0}}}, "about_the_shells": "No symmetry was imposed on the runs. The approximate point group has those of the crystal's operations that keep the nearby atoms within 0.07 Å (0.2 Å in a flexible network, if its bonds match), and the main spins and their couplings within 15%, in HSE06 or on a mesh if one was run. Spins and tensors are averaged over it, since the supercell and its k-point often have less symmetry than the defect. Where they split like nuclei by more than that, the group found is too low. A shell is the nuclei of one element that lie about as far from the defect's middle and whose principal values match within about 5% of the largest, by symmetry or by chance. Its values are their mean, and its place, neighbours and axis are those of one of them. Only the defect's own atoms, those with the most spin and the most strongly coupled are given, and none that lies nearly as close to the defect's image in the next cell. The values are for one frozen structure, whose spin can be gathered on fewer atoms than ESR finds. A real centre that hops or tunnels between like distortions shows their average, and one on another of the host's sites may differ.", "approximate_point_group": "C1", "shells": [{"nucleus": "⁶⁹Ga", "count": 1, "role": "the defect's own", "place_Å": "0.24 -1.22 -1.53", "from_the_nearest_atom_with_the_most_spin_Å": 1.98, "neighbours": "6 O at 1.93 to 2.07 Å", "spin_on_each_atom": {"HSE06": -0.008, "DD-PBE0": -0.008, "r²SCAN": -0.008, "PBEsol": -0.007}, "spin_in_its_sphere_in_HSE06": {"s": -0.004, "p": -0.006}, "isotropic_a_MHz": {"HSE06": -72.4, "DD-PBE0": -71.1, "r²SCAN": -71.2, "PBEsol": -69.6}, "axial_b_MHz": {"HSE06": -0.74, "DD-PBE0": -0.69, "r²SCAN": -0.76, "PBEsol": -0.61}, "principal_values_in_HSE06_MHz": [-73.9, -72.3, -71.0], "quadrupole_coupling_eQVzz/h_MHz": {"HSE06": 15.6, "DD-PBE0": 15.5, "r²SCAN": 15.0, "PBEsol": 14.6}, "η_in_HSE06": 0.13}, {"nucleus": "⁶⁹Ga", "count": 1, "role": "the defect's own", "place_Å": "-0.24 1.22 1.53", "from_the_nearest_atom_with_the_most_spin_Å": 2.61, "neighbours": "4 O at 1.91 to 1.94 Å", "spin_on_each_atom": {"HSE06": -0.005, "DD-PBE0": -0.005, "r²SCAN": -0.006, "PBEsol": -0.003}, "spin_in_its_sphere_in_HSE06": {"s": -0.003, "p": -0.005}, "isotropic_a_MHz": {"HSE06": -46.7, "DD-PBE0": -44.8, "r²SCAN": -46.4, "PBEsol": -37.6}, "axial_b_MHz": {"HSE06": -1.01, "DD-PBE0": -0.98, "r²SCAN": -0.98, "PBEsol": -0.58}, "principal_values_in_HSE06_MHz": [-48.8, -45.9, -45.6], "axis_of_b_in_HSE06": "-0.35 0.29 0.89", "quadrupole_coupling_eQVzz/h_MHz": {"HSE06": 32.9, "DD-PBE0": 32.8, "r²SCAN": 32.3, "PBEsol": 31.7}, "η_in_HSE06": 0.34}, {"nucleus": "¹⁷O", "count": 1, "role": "the one with the most spin in HSE06", "place_Å": "-0.85 0.29 -0.83", "neighbours": "1 Ga at 1.98 Å and 1 Zr at 2.20 Å", "spin_on_each_atom": {"HSE06": 0.816, "DD-PBE0": 0.794, "r²SCAN": 0.748, "PBEsol": 0.631}, "spin_in_its_sphere_in_HSE06": {"s": 0.012, "p": 0.664}, "isotropic_a_MHz": {"HSE06": -50.1, "DD-PBE0": -46.0, "r²SCAN": -94.5, "PBEsol": -28.7}, "core's_part_of_a_in_HSE06_MHz": 105, "axial_b_MHz": {"HSE06": -122, "DD-PBE0": -120, "r²SCAN": -114, "PBEsol": -93.5}, "principal_values_in_HSE06_MHz": [-295, 72.7, 71.7], "axis_of_b_in_HSE06": "0.54 0.30 0.79", "quadrupole_coupling_eQVzz/h_MHz": {"HSE06": -13.8, "DD-PBE0": -13.4, "r²SCAN": -12.3, "PBEsol": -9.7}, "η_in_HSE06": 0.54}, {"nucleus": "¹⁷O", "count": 1, "place_Å": "1.20 0.37 0.60", "from_the_nearest_atom_with_the_most_spin_Å": 2.5, "neighbours": "1 Ga at 1.91 Å and 2 Zr at 2.17 to 2.22 Å", "spin_on_each_atom": {"HSE06": 0.115, "DD-PBE0": 0.126, "r²SCAN": 0.148, "PBEsol": 0.191}, "spin_in_its_sphere_in_HSE06": {"s": 0.004, "p": 0.102}, "isotropic_a_MHz": {"HSE06": -25.9, "DD-PBE0": -25.1, "r²SCAN": -32.4, "PBEsol": -20.4}, "core's_part_of_a_in_HSE06_MHz": 16.6, "axial_b_MHz": {"HSE06": -20.0, "DD-PBE0": -21.7, "r²SCAN": -24.7, "PBEsol": -29.9}, "principal_values_in_HSE06_MHz": [-65.9, -6.12, -5.59], "axis_of_b_in_HSE06": "0.83 0.09 0.55", "quadrupole_coupling_eQVzz/h_MHz": {"HSE06": -4.0, "DD-PBE0": -3.93, "r²SCAN": -3.69, "PBEsol": -3.19}, "η_in_HSE06": 0.41}, {"nucleus": "¹⁷O", "count": 1, "place_Å": "-0.50 -0.39 -3.27", "from_the_nearest_atom_with_the_most_spin_Å": 2.56, "neighbours": "2 Zr at 2.02 to 2.04 Å and 1 Ga at 2.07 Å", "spin_on_each_atom": {"HSE06": 0.043, "DD-PBE0": 0.047, "r²SCAN": 0.056, "PBEsol": 0.073}, "spin_in_its_sphere_in_HSE06": {"s": 0.001, "p": 0.039}, "isotropic_a_MHz": {"HSE06": -8.07, "DD-PBE0": -7.63, "r²SCAN": -10.3, "PBEsol": -5.72}, "core's_part_of_a_in_HSE06_MHz": 6.41, "axial_b_MHz": {"HSE06": -7.93, "DD-PBE0": -8.43, "r²SCAN": -9.72, "PBEsol": -11.7}, "principal_values_in_HSE06_MHz": [-23.9, -0.2, -0.08], "axis_of_b_in_HSE06": "-0.24 0.31 0.92", "quadrupole_coupling_eQVzz/h_MHz": {"HSE06": -0.88, "DD-PBE0": -0.87, "r²SCAN": -0.84, "PBEsol": -0.97}, "η_in_HSE06": 0.22}, {"nucleus": "¹⁷O", "count": 1, "place_Å": "-1.76 2.21 0.94", "from_the_nearest_atom_with_the_most_spin_Å": 2.77, "neighbours": "1 Ga at 1.91 Å and 2 Zr at 2.10 to 2.13 Å", "spin_on_each_atom": {"HSE06": 0.016, "DD-PBE0": 0.017, "r²SCAN": 0.019, "PBEsol": 0.022}, "spin_in_its_sphere_in_HSE06": {"s": 0.001, "p": 0.015}, "isotropic_a_MHz": {"HSE06": -3.19, "DD-PBE0": -2.94, "r²SCAN": -3.66, "PBEsol": -2.55}, "core's_part_of_a_in_HSE06_MHz": 2.49, "axial_b_MHz": {"HSE06": -3.4, "DD-PBE0": -3.48, "r²SCAN": -3.77, "PBEsol": -3.98}, "principal_values_in_HSE06_MHz": [-9.99, 0.36, 0.06], "axis_of_b_in_HSE06": "-0.38 0.66 0.65", "quadrupole_coupling_eQVzz/h_MHz": {"HSE06": -3.48, "DD-PBE0": -3.46, "r²SCAN": -3.29, "PBEsol": -3.26}, "η_in_HSE06": 0.68}, {"nucleus": "¹⁷O", "count": 1, "place_Å": "-3.30 0.12 -2.27", "from_the_nearest_atom_with_the_most_spin_Å": 2.85, "neighbours": "4 Zr at 2.15 to 2.29 Å", "spin_on_each_atom": {"HSE06": 0.014, "DD-PBE0": 0.014, "r²SCAN": 0.016, "PBEsol": 0.018}, "spin_in_its_sphere_in_HSE06": {"s": 0.001, "p": 0.013}, "isotropic_a_MHz": {"HSE06": -3.37, "DD-PBE0": -3.1, "r²SCAN": -3.77, "PBEsol": -1.83}, "core's_part_of_a_in_HSE06_MHz": 2.09, "axial_b_MHz": {"HSE06": -2.86, "DD-PBE0": -2.93, "r²SCAN": -3.19, "PBEsol": -3.24}, "principal_values_in_HSE06_MHz": [-9.1, -0.53, -0.48], "axis_of_b_in_HSE06": "0.91 -0.03 0.42", "quadrupole_coupling_eQVzz/h_MHz": {"HSE06": 0.67, "DD-PBE0": 0.66, "r²SCAN": 0.65, "PBEsol": 0.63}, "η_in_HSE06": 0.85}, {"nucleus": "⁹¹Zr", "count": 1, "place_Å": "-2.60 1.61 -0.89", "from_the_nearest_atom_with_the_most_spin_Å": 2.2, "neighbours": "7 O at 2.03 to 2.29 Å", "spin_on_each_atom": {"HSE06": -0.007, "DD-PBE0": -0.007, "r²SCAN": -0.009, "PBEsol": -0.007}, "spin_in_its_sphere_in_HSE06": {"s": -0.001, "d": -0.007}, "isotropic_a_MHz": {"HSE06": 2.51, "DD-PBE0": 2.31, "r²SCAN": 2.72, "PBEsol": 1.03}, "axial_b_MHz": {"HSE06": -1.29, "DD-PBE0": -1.31, "r²SCAN": -1.26, "PBEsol": -1.33}, "principal_values_in_HSE06_MHz": [4.17, 3.43, -0.08], "axis_of_b_in_HSE06": "0.78 -0.59 -0.22", "quadrupole_coupling_eQVzz/h_MHz": {"HSE06": 31.9, "DD-PBE0": 31.5, "r²SCAN": 30.1, "PBEsol": 28.5}, "η_in_HSE06": 0.39}], "agreement_between_methods": {"about": "Each is against HSE06. The overlap is 1 − Σ|s − s′|/Σ(|s| + |s′|) over all atoms, and is 1 where their spins are the same. The counts and the mean are over the shells above that have a principal value of 5 MHz or more in HSE06, and the mean is of the changes' sizes, in the principal value whose axis lies nearest to that of HSE06's largest. DD-PBE0 has nearly HSE06's share of exact exchange in this host, so their agreement is little test.", "DD-PBE0": {"overlap_of_the_atoms'_spins": 0.98, "shells_with_the_same_sign_of_a": "7 of 7", "same_strongest_shell": true, "mean_change_in_the_largest_principal_value_percent": 3}, "r²SCAN": {"overlap_of_the_atoms'_spins": 0.93, "shells_with_the_same_sign_of_a": "7 of 7", "same_strongest_shell": true, "mean_change_in_the_largest_principal_value_percent": 12}, "PBEsol": {"overlap_of_the_atoms'_spins": 0.82, "shells_with_the_same_sign_of_a": "7 of 7", "same_strongest_shell": true, "mean_change_in_the_largest_principal_value_percent": 16}}, "host_crystal": {"space_group": "P2_1/c", "primitive_cell_Å": ["5.1534 0.0000 -0.0098", "0.0000 5.2249 0.0000", "-0.8617 0.0000 5.2606"], "supercell_matrix": [[-1, -2, -1], [1, -2, 1], [-2, 1, 1]], "nearest_image_Å": 12.5}, "run_times": ["a rough start in PBEsol or PBEsol+U, an HSE06 relaxation, and the couplings in HSE06 and then in the three other methods, in VASP (144 atoms): 8,952 s on 16 vCPUs (Intel Xeon)."]}